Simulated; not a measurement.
{"formula": "Ag2CdGeS4", "space_group": "Pmn2_1", "property": "relaxed structure and formation energy", "method": {"name": "r²SCAN", "program": "dft", "known_error": "On compounds other than oxides and halides in our tests, it missed measured formation enthalpies by 0.06 eV per atom and volumes by 1.6% on average. Its competing phases and elements may have used one too. Put on one zero, their energies agreed within 0.13 meV per atom in nine of ten, but about one magnetic run in fifty ended in another state."}, "notes": ["A learned potential took the relaxation's first steps, and DFT finished it. No distortion of lower symmetry was looked for, except any that an order of spins or orbitals brings, so the crystal may be unstable against one.", "The hull is built from a list of measured and predicted phases of these elements, in the same method. Most of those were relaxed by a learned potential and then loosely by DFT, which in a few left the potential's cell as it was.", "In our tests the cohesive energies of 22 transition metals missed by 0.4 eV per atom on average, and a compound carries its elements' errors in proportion.", "A label such as S1 counts that element's sites, in the structure's order.", "The formation energy is relative to fcc Ag, hcp Cd, diamond Ge and orthorhombic S₈.", "r²SCAN puts Cu's and Ag's filled d levels too high, so such a compound's gap is typically 0.6 to 1.1 eV too narrow, and can close."], "values": {"formation_energy_eV_per_atom": -0.445, "energy_above_hull_meV_per_atom": 0, "cohesive_energy_eV_per_atom": 3.26, "band_gap_eV": 1.08, "gap_is_direct": true, "least_direct_gap_eV": 1.08, "density_g_per_cm3": 4.78, "volume_Å3_per_atom": 22.99, "magnetic_order": "none", "dimensions_of_bonding": 3, "is_polar": true, "nearest_neighbours_Å": {"Ge–S": 2.22, "Ag–S": 2.52, "Cd–S": 2.52}, "neighbours": {"Ag": "4 S (1 at 2.52, 2 at 2.56 and 1 at 2.57 Å) [AgS₄ tetrahedron, angles 100 to 114°]", "Cd": "4 S (1 at 2.52, 1 at 2.56 and 2 at 2.58 Å) [CdS₄ tetrahedron]", "Ge": "4 S (1 at 2.22, 1 at 2.23 and 2 at 2.24 Å) [GeS₄ tetrahedron]", "S1": "1 Ge at 2.22 Å, 2 Ag at 2.56 Å and 1 Cd at 2.56 Å", "S2": "1 Ge at 2.23 Å, 1 Cd at 2.52 Å and 2 Ag at 2.57 Å", "S3": "1 Ge at 2.24 Å, 2 Ag at 2.52 and 2.56 Å and 1 Cd at 2.58 Å"}, "shortest_distances_of_other_pairs_Å": {"Ag–Ag": 3.77, "Ag–Cd": 3.89, "Cd–Ge": 3.9, "Ag–Ge": 3.95}, "lowest_mixture_of_other_formulas": [{"formula": "Ag4CdGe2S7", "space_group": "Cc", "share_of_atoms": 0.875, "formation_energy_eV_per_atom": -0.381, "structure_is_from": "the Materials Project"}, {"formula": "CdS", "space_group": "P6_3mc", "share_of_atoms": 0.125, "formation_energy_eV_per_atom": -0.81, "structure_is_from": "the Materials Project"}], "energy_above_that_mixture_meV_per_atom": -10}, "measured": ["Measured on CdAg2GeS4 (Pna21): band gap 2.32 eV (UV/vis/NIR diffuse reflectance).", "Measured on Ag2CdGeS4 (orthorhombic, Pna2_1, Pna21): band gap 2.32 eV.", "Measured: density 4.8334 g/cm³ (orthorhombic, Pmn2_1, X-ray density)."], "structure": {"cell": {"a": 7.79, "b": 7.096, "c": 6.656}, "sites": [["Ag", "4b", 0.242, 0.1725, 0], ["Cd", "2a", 0, 0.3583, 0.4812], ["Ge", "2a", 0, 0.6734, 0.9847], ["S", "2a", 0, 0.3809, 0.8657], ["S", "2a", 0, 0.68, 0.319], ["S", "4b", 0.2317, 0.8308, 0.8778]], "relaxed_in": "r²SCAN", "before_relaxation": {"source": "a calculated one from the Materials Project", "space_group": "Pmn2_1", "cell": {"a": 7.788, "b": 7.045, "c": 6.636}, "sites": [["Ag", "4b", 0.243, 0.1762, 0], ["Cd", "2a", 0, 0.3555, 0.4789], ["Ge", "2a", 0, 0.6737, 0.9826], ["S", "2a", 0, 0.3788, 0.8637], ["S", "2a", 0, 0.6801, 0.3181], ["S", "4b", 0.2315, 0.8337, 0.8756]]}}, "notes_on_the_results": {"notes": ["Through its 4 S, Ag shares corners with 4 Ag (Ag–S–Ag 95 to 109°), 4 Cd and 4 Ge. Through its 4 S, Cd shares corners with 8 Ag and 4 Ge. Through its 4 S, Ge shares corners with 8 Ag and 4 Cd.", "Another structure of this formula, one from the Materials Project in space group Pna2_1, lies 3 meV per atom below the crystal, which counts as a tie, and has nearly the same volume.", "The relaxed crystal is itself among the listed phases, one from the Materials Project, and the Materials Project or the COD lists a sample in its space group.", "No moments survive from a start with parallel spins.", "The band gap is direct, at Γ."]}, "run_times": {"relaxation_and_ground_state": ["r²SCAN single point, 2 runs (16 atoms): 32 s (36 k-points, spin-polarised) and 96 s (120 k-points) on 4 vCPUs (Intel Xeon).", "r²SCAN relaxation (16 atoms, 36 k-points, 5 steps): 14 s on 16 vCPUs (Intel Xeon).", "r²SCAN single point with band energies (16 atoms, 36 k-points, bands at 66 k-points): 18 s on 16 vCPUs (Intel Xeon).", "r²SCAN single point with band energies (16 atoms, 36 k-points, bands at 4 k-points): 37 s on 4 vCPUs (Intel Xeon).", "Together these used 20 vCPU-minutes."]}}